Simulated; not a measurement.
{"material": "amorphous Ba₀.₇Hf₀.₃O₀.₇₉N₀.₃₄ on 4H-SiC", "family": "amorphous insulators on GaN and silicon carbide", "design": {"channel": "4H-SiC", "host": "Ba", "guest": "Hf", "share": 0.3, "nitrogen": 0.3}, "what": "one periodic stack of amorphous Ba₀.₇Hf₀.₃O₀.₇₉N₀.₃₄ and 4H-SiC(0001), with two interfaces", "formula": "Ba30Hf13C120H24N18O41Si120", "method": "Quenched from the melt with the learned potential PET-MAD, and partly relaxed in r²SCAN with the channel's inner planes held. The barriers use this stack's line-up, HSE06 edges for the channel, and dielectric-dependent PBE0 edges for the vibrating glass. The channel is two mirrored halves, whose backs are capped with hydrogen and face each other across a gap.", "check_against_measurements": {"summary": "Barriers for holes were compared with 18 photoemission values from three groups, mostly of simple oxides on GaN. A change of insulator within one group's values was 0.63 eV off, against 1.03 eV for predicting no change, but among the metal oxides alone it was hardly better than predicting no change. Barriers for electrons failed the same check (1.6 eV off, no better than no change), and oxynitrides, the interface's own dipole and the other properties are unchecked.", "properties": {"barrier for holes": {"bar": "missed, with an error in a change of 0.63 eV, where 0.5 was allowed and predicting no change gives 1.03", "least_change_taken_as_resolved": "0.65 eV"}}, "failed": {"barrier for electrons": "an error in a change of 1.63 eV, against a bar of 0.50 and 1.60 for predicting no change"}}, "known_limit": "Against 12 measured cases on GaN and SiC, ten of this method's conduction edges were within about 0.8 eV, as often high as low. MgO's was about 3 eV too low, and that of an oxide of Al and Ti 1.5 eV too high. So a change in the barrier for electrons between insulators was no better than predicting none.", "caveats": ["By our own rule, a cell is partly crystallised if its cations' strongest Bragg peak is over half a perfect crystal's. Glassy ones have 0.15 to 0.4 of it, and some lie between.", "The hybrid's gaps of these glasses can miss those of real films by about 2 eV either way. Silica's is 9.9 eV against a measured 8.9 (Afanas'ev and Stesmans, 2000), and MgO's barriers on GaN are 2.3 eV for holes and 0.1 for electrons, against a measured 1.2 and 2.8 (Supardan and colleagues, 2019)."], "quench_ps": 13.8, "partly_crystallised": false, "strongest_bragg_peak_of_the_cations": 0.227, "barriers_ev": {"electrons": -0.756, "holes": 0.799}, "r2scan_gap_at_one_k_point_ev": 0.625, "largest_force_left_ev_angstrom": 0.472, "structure_from_learned_potential": {"lattice_angstrom": [[9.228, 5.328, 0.0], [-9.228, 5.328, 0.0], [0.0, 0.0, 52.134]], "sites_fractional": [["Si", 0.9963, 0.5258, 0.5247], ["Si", 0.1705, 0.8488, 0.5249], ["Si", 0.0049, 0.9968, 0.5259], ["Si", 0.1626, 0.3342, 0.5285], ["Si", 0.3326, 0.6673, 0.526], ["Si", 0.3181, 0.145, 0.5238], ["Si", 0.4932, 0.4962, 0.5296], ["Si", 0.6764, 0.8354, 0.5291], ["Si", 0.5012, 0.003, 0.5279], ["Si", 0.6659, 0.3351, 0.525], ["Si", 0.8574, 0.6631, 0.524], ["Si", 0.835, 0.1776, 0.5259], ["C", 0.1724, 0.6778, 0.5137], ["C", 0.3422, 0.9983, 0.5115], ["C", 0.1636, 0.1679, 0.514], ["C", 0.3318, 0.4994, 0.5146], ["C", 0.5063, 0.835, 0.5162], ["C", 0.492, 0.3274, 0.5161], ["C", 0.6737, 0.6641, 0.5174], ["C", 0.8382, 0.0055, 0.516], ["C", 0.6659, 0.1674, 0.5139], ["C", 0.8256, 0.4927, 0.51], ["C", 0.003, 0.8367, 0.5115], ["C", 0.002, 0.3457, 0.5155], ["Si", 0.168, 0.6688, 0.4774], ["Si", 0.3352, 0.9994, 0.4765], ["Si", 0.1662, 0.1674, 0.4775], ["Si", 0.333, 0.4994, 0.4781], ["Si", 0.5014, 0.834, 0.4785], ["Si", 0.4981, 0.3324, 0.4781], ["Si", 0.6677, 0.666, 0.4788], ["Si", 0.8342, 0.0007, 0.4782], ["Si", 0.6661, 0.1665, 0.4776], ["Si", 0.8318, 0.4983, 0.4756], ["Si", 0.0004, 0.834, 0.4764], ["Si", 0.0006, 0.3363, 0.4781], ["C", 0.1667, 0.5, 0.4654], ["C", 0.3333, 0.8333, 0.4654], ["C", 0.1667, 1.0, 0.4654], ["C", 0.3333, 0.3333, 0.4654], ["C", 0.5, 0.6667, 0.4654], ["C", 0.5, 0.1667, 0.4654], ["C", 0.6667, 0.5, 0.4654], ["C", 0.8333, 0.8333, 0.4654], ["C", 0.6667, 1.0, 0.4654], ["C", 0.8333, 0.3333, 0.4654], ["C", 0.0, 0.6667, 0.4654], ["C", 0.0, 0.1667, 0.4654], ["Si", 0.1667, 0.5, 0.4291], ["Si", 0.3333, 0.8333, 0.4291], ["Si", 0.1667, 1.0, 0.4291], ["Si", 0.3333, 0.3333, 0.4291], ["Si", 0.5, 0.6667, 0.4291], ["Si", 0.5, 0.1667, 0.4291], ["Si", 0.6667, 0.5, 0.4291], ["Si", 0.8333, 0.8333, 0.4291], ["Si", 0.6667, 1.0, 0.4291], ["Si", 0.8333, 0.3333, 0.4291], ["Si", 0.0, 0.6667, 0.4291], ["Si", 0.0, 0.1667, 0.4291], ["C", 0.1667, 0.6667, 0.417], ["C", 0.3333, 0.0, 0.417], ["C", 0.1667, 0.1667, 0.417], ["C", 0.3333, 0.5, 0.417], ["C", 0.5, 0.8333, 0.417], ["C", 0.5, 0.3333, 0.417], ["C", 0.6667, 0.6667, 0.417], ["C", 0.8333, 0.0, 0.417], ["C", 0.6667, 0.1667, 0.417], ["C", 0.8333, 0.5, 0.417], ["C", 0.0, 0.8333, 0.417], ["C", 0.0, 0.3333, 0.417], ["Si", 0.1667, 0.6667, 0.3808], ["Si", 0.3333, 0.0, 0.3808], ["Si", 0.1667, 0.1667, 0.3808], ["Si", 0.3333, 0.5, 0.3808], ["Si", 0.5, 0.8333, 0.3808], ["Si", 0.5, 0.3333, 0.3808], ["Si", 0.6667, 0.6667, 0.3808], ["Si", 0.8333, 0.0, 0.3808], ["Si", 0.6667, 0.1667, 0.3808], ["Si", 0.8333, 0.5, 0.3808], ["Si", 0.0, 0.8333, 0.3808], ["Si", 0.0, 0.3333, 0.3808], ["C", 1.0, 0.5, 0.3688], ["C", 0.1667, 0.8333, 0.3688], ["C", 0.0, 0.0, 0.3688], ["C", 0.1667, 0.3333, 0.3688], ["C", 0.3333, 0.6667, 0.3688], ["C", 0.3333, 0.1667, 0.3688], ["C", 0.5, 0.5, 0.3688], ["C", 0.6667, 0.8333, 0.3688], ["C", 0.5, 1.0, 0.3688], ["C", 0.6667, 0.3333, 0.3688], ["C", 0.8333, 0.6667, 0.3688], ["C", 0.8333, 0.1667, 0.3688], ["Si", 1.0, 0.5, 0.3325], ["Si", 0.1667, 0.8333, 0.3325], ["Si", 0.0, 0.0, 0.3325], ["Si", 0.1667, 0.3333, 0.3325], ["Si", 0.3333, 0.6667, 0.3325], ["Si", 0.3333, 0.1667, 0.3325], ["Si", 0.5, 0.5, 0.3325], ["Si", 0.6667, 0.8333, 0.3325], ["Si", 0.5, 1.0, 0.3325], ["Si", 0.6667, 0.3333, 0.3325], ["Si", 0.8333, 0.6667, 0.3325], ["Si", 0.8333, 0.1667, 0.3325], ["C", 0.1667, 0.6667, 0.3204], ["C", 0.3333, 0.0, 0.3204], ["C", 0.1667, 0.1667, 0.3204], ["C", 0.3333, 0.5, 0.3204], ["C", 0.5, 0.8333, 0.3204], ["C", 0.5, 0.3333, 0.3204], ["C", 0.6667, 0.6667, 0.3204], ["C", 0.8333, 0.0, 0.3204], ["C", 0.6667, 0.1667, 0.3204], ["C", 0.8333, 0.5, 0.3204], ["C", 0.0, 0.8333, 0.3204], ["C", 0.0, 0.3333, 0.3204], ["H", 0.1667, 0.6667, 0.2998], ["H", 0.3333, 0.0, 0.2998], ["H", 0.1667, 0.1667, 0.2998], ["H", 0.3333, 0.5, 0.2998], ["H", 0.5, 0.8333, 0.2998], ["H", 0.5, 0.3333, 0.2998], ["H", 0.6667, 0.6667, 0.2998], ["H", 0.8333, 0.0, 0.2998], ["H", 0.6667, 0.1667, 0.2998], ["H", 0.8333, 0.5, 0.2998], ["H", 0.0, 0.8333, 0.2998], ["H", 0.0, 0.3333, 0.2998], ["Si", 0.0105, 0.5071, 0.9996], ["Si", 0.1648, 0.8555, 0.0029], ["Si", 0.0168, 0.9992, 0.0025], ["Si", 0.1688, 0.337, 0.998], ["Si", 0.3377, 0.6816, 0.9999], ["Si", 0.3072, 0.1449, 0.0008], ["Si", 0.4956, 0.5, 0.0059], ["Si", 0.6697, 0.8396, 0.9974], ["Si", 0.5028, 0.0044, 0.9999], ["Si", 0.6604, 0.3295, 0.9975], ["Si", 0.8362, 0.6643, 0.9986], ["Si", 0.8402, 0.1741, 0.9965], ["C", 0.17, 0.6807, 0.0119], ["C", 0.3401, 0.004, 0.0143], ["C", 0.1659, 0.175, 0.0142], ["C", 0.3324, 0.5078, 0.0118], ["C", 0.5054, 0.8396, 0.0123], ["C", 0.4897, 0.3266, 0.0098], ["C", 0.6672, 0.6665, 0.0106], ["C", 0.8417, 0.0035, 0.01], ["C", 0.6699, 0.1701, 0.0111], ["C", 0.8316, 0.4963, 0.0104], ["C", 0.9905, 0.8258, 0.0148], ["C", 0.0042, 0.3377, 0.0115], ["Si", 0.1673, 0.6698, 0.0482], ["Si", 0.3349, 0.0006, 0.0494], ["Si", 0.1661, 0.1685, 0.0492], ["Si", 0.3324, 0.5014, 0.0486], ["Si", 0.5012, 0.835, 0.048], ["Si", 0.498, 0.3309, 0.0481], ["Si", 0.6676, 0.6677, 0.0481], ["Si", 0.8351, 0.0014, 0.0472], ["Si", 0.6683, 0.1678, 0.0474], ["Si", 0.8332, 0.4986, 0.0473], ["Si", 0.9978, 0.8313, 0.0497], ["Si", 0.0, 0.3329, 0.0475], ["C", 0.1667, 0.5, 0.0603], ["C", 0.3333, 0.8333, 0.0603], ["C", 0.1667, 1.0, 0.0603], ["C", 0.3333, 0.3333, 0.0603], ["C", 0.5, 0.6667, 0.0603], ["C", 0.5, 0.1667, 0.0603], ["C", 0.6667, 0.5, 0.0603], ["C", 0.8333, 0.8333, 0.0603], ["C", 0.6667, 1.0, 0.0603], ["C", 0.8333, 0.3333, 0.0603], ["C", 0.0, 0.6667, 0.0603], ["C", 0.0, 0.1667, 0.0603], ["Si", 0.1667, 0.5, 0.0966], ["Si", 0.3333, 0.8333, 0.0966], ["Si", 0.1667, 1.0, 0.0966], ["Si", 0.3333, 0.3333, 0.0966], ["Si", 0.5, 0.6667, 0.0966], ["Si", 0.5, 0.1667, 0.0966], ["Si", 0.6667, 0.5, 0.0966], ["Si", 0.8333, 0.8333, 0.0966], ["Si", 0.6667, 1.0, 0.0966], ["Si", 0.8333, 0.3333, 0.0966], ["Si", 0.0, 0.6667, 0.0966], ["Si", 0.0, 0.1667, 0.0966], ["C", 0.1667, 0.6667, 0.1087], ["C", 0.3333, 0.0, 0.1087], ["C", 0.1667, 0.1667, 0.1087], ["C", 0.3333, 0.5, 0.1087], ["C", 0.5, 0.8333, 0.1087], ["C", 0.5, 0.3333, 0.1087], ["C", 0.6667, 0.6667, 0.1087], ["C", 0.8333, 0.0, 0.1087], ["C", 0.6667, 0.1667, 0.1087], ["C", 0.8333, 0.5, 0.1087], ["C", 0.0, 0.8333, 0.1087], ["C", 0.0, 0.3333, 0.1087], ["Si", 0.1667, 0.6667, 0.1449], ["Si", 0.3333, 0.0, 0.1449], ["Si", 0.1667, 0.1667, 0.1449], ["Si", 0.3333, 0.5, 0.1449], ["Si", 0.5, 0.8333, 0.1449], ["Si", 0.5, 0.3333, 0.1449], ["Si", 0.6667, 0.6667, 0.1449], ["Si", 0.8333, 0.0, 0.1449], ["Si", 0.6667, 0.1667, 0.1449], ["Si", 0.8333, 0.5, 0.1449], ["Si", 0.0, 0.8333, 0.1449], ["Si", 0.0, 0.3333, 0.1449], ["C", 1.0, 0.5, 0.1569], ["C", 0.1667, 0.8333, 0.1569], ["C", 0.0, 0.0, 0.1569], ["C", 0.1667, 0.3333, 0.1569], ["C", 0.3333, 0.6667, 0.1569], ["C", 0.3333, 0.1667, 0.1569], ["C", 0.5, 0.5, 0.1569], ["C", 0.6667, 0.8333, 0.1569], ["C", 0.5, 1.0, 0.1569], ["C", 0.6667, 0.3333, 0.1569], ["C", 0.8333, 0.6667, 0.1569], ["C", 0.8333, 0.1667, 0.1569], ["Si", 1.0, 0.5, 0.1932], ["Si", 0.1667, 0.8333, 0.1932], ["Si", 0.0, 0.0, 0.1932], ["Si", 0.1667, 0.3333, 0.1932], ["Si", 0.3333, 0.6667, 0.1932], ["Si", 0.3333, 0.1667, 0.1932], ["Si", 0.5, 0.5, 0.1932], ["Si", 0.6667, 0.8333, 0.1932], ["Si", 0.5, 1.0, 0.1932], ["Si", 0.6667, 0.3333, 0.1932], ["Si", 0.8333, 0.6667, 0.1932], ["Si", 0.8333, 0.1667, 0.1932], ["C", 0.1667, 0.6667, 0.2053], ["C", 0.3333, 0.0, 0.2053], ["C", 0.1667, 0.1667, 0.2053], ["C", 0.3333, 0.5, 0.2053], ["C", 0.5, 0.8333, 0.2053], ["C", 0.5, 0.3333, 0.2053], ["C", 0.6667, 0.6667, 0.2053], ["C", 0.8333, 0.0, 0.2053], ["C", 0.6667, 0.1667, 0.2053], ["C", 0.8333, 0.5, 0.2053], ["C", 0.0, 0.8333, 0.2053], ["C", 0.0, 0.3333, 0.2053], ["H", 0.1667, 0.6667, 0.2258], ["H", 0.3333, 0.0, 0.2258], ["H", 0.1667, 0.1667, 0.2258], ["H", 0.3333, 0.5, 0.2258], ["H", 0.5, 0.8333, 0.2258], ["H", 0.5, 0.3333, 0.2258], ["H", 0.6667, 0.6667, 0.2258], ["H", 0.8333, 0.0, 0.2258], ["H", 0.6667, 0.1667, 0.2258], ["H", 0.8333, 0.5, 0.2258], ["H", 0.0, 0.8333, 0.2258], ["H", 0.0, 0.3333, 0.2258], ["Ba", 0.1166, 0.2378, 0.7474], ["N", 0.4764, 0.4921, 0.5626], ["O", 0.5946, 0.1047, 0.7884], ["Ba", 0.412, 0.9595, 0.8222], ["O", 0.7632, 0.4985, 0.7931], ["Hf", 0.3844, 0.6208, 0.7194], ["Ba", 0.3743, 0.3998, 0.8878], ["Ba", 0.503, 0.8292, 0.5906], ["O", 0.9015, 0.6635, 0.8985], ["Ba", 0.4133, 0.1278, 0.7594], ["O", 0.4858, 0.1308, 0.8582], ["O", 0.5945, 0.3811, 0.733], ["O", 0.3289, 0.7783, 0.7058], ["O", 0.2548, 0.8589, 0.8855], ["O", 0.5744, 0.7374, 0.7351], ["O", 0.7732, 0.9763, 0.9138], ["O", 0.3255, 0.4062, 0.6151], ["O", 0.4008, 0.5131, 0.6891], ["O", 0.6085, 0.2794, 0.6075], ["O", 0.2281, 0.605, 0.6047], ["Ba", 0.8415, 0.4484, 0.7507], ["Hf", 0.7341, 0.5224, 0.8797], ["O", 0.6821, 0.3533, 0.5567], ["O", 0.3389, 0.6925, 0.9689], ["O", 0.6995, 0.8446, 0.5607], ["Ba", 0.1785, 0.2993, 0.8272], ["Ba", 0.3704, 0.002, 0.6656], ["Ba", 0.0926, 0.6158, 0.8688], ["O", 0.9049, 0.9767, 0.7514], ["Ba", 0.7157, 0.1654, 0.879], ["Hf", 0.181, 0.7469, 0.733], ["Ba", 0.8749, 0.4644, 0.9375], ["N", 0.6168, 0.3735, 0.9064], ["Hf", 0.4405, 0.3533, 0.7076], ["Ba", 0.4628, 0.7896, 0.8937], ["N", 0.193, 0.339, 0.9662], ["Ba", 0.0304, 0.899, 0.7853], ["N", 0.2296, 0.8112, 0.7707], ["Ba", 0.2369, 0.8497, 0.9392], ["O", 0.0509, 0.5261, 0.9698], ["O", 0.7252, 0.0864, 0.6056], ["Ba", 0.8109, 0.2896, 0.8155], ["O", 0.3165, 0.6581, 0.5573], ["Ba", 0.5431, 0.5236, 0.7729], ["N", 0.3057, 0.1273, 0.9191], ["Ba", 0.9042, 0.9475, 0.8624], ["Ba", 0.8328, 0.8193, 0.7149], ["O", 0.8292, 0.1954, 0.5576], ["N", 0.8367, 0.1791, 0.9642], ["O", 0.3652, 0.4434, 0.7371], ["N", 0.1904, 0.5685, 0.7428], ["Ba", 0.9404, 0.0796, 0.5838], ["Ba", 0.2302, 0.2296, 0.6502], ["Hf", 0.227, 0.6218, 0.7809], ["Ba", 0.667, 0.9167, 0.7739], ["O", 0.481, 0.2918, 0.6738], ["O", 0.9049, 0.6135, 0.6146], ["Ba", 0.7396, 0.6234, 0.5788], ["Ba", 0.1412, 0.8251, 0.5957], ["O", 0.2396, 0.0352, 0.6295], ["O", 0.3398, 0.5631, 0.852], ["N", 0.6648, 0.8478, 0.9659], ["Hf", 0.5104, 0.2113, 0.9325], ["O", 0.2785, 0.1667, 0.7172], ["O", 0.412, 0.6708, 0.7982], ["N", 0.4931, 0.0216, 0.5613], ["Hf", 0.5332, 0.6929, 0.8337], ["O", 0.9841, 0.7766, 0.8308], ["N", 0.1472, 0.3222, 0.5619], ["O", 0.8175, 0.462, 0.8517], ["N", 0.9612, 0.6314, 0.5504], ["Hf", 0.659, 0.1824, 0.5791], ["O", 0.9303, 0.1834, 0.8446], ["Hf", 0.2504, 0.5238, 0.9446], ["N", 0.1607, 0.9954, 0.9794], ["Hf", 0.6762, 0.015, 0.9452], ["O", 0.0683, 0.4503, 0.7966], ["Ba", 0.697, 0.6941, 0.9329], ["O", 0.9763, 0.6957, 0.7292], ["N", 0.1951, 0.9846, 0.5512], ["Ba", 0.7327, 0.0387, 0.6498], ["O", 0.1368, 0.5585, 0.9172], ["O", 0.2339, 0.1763, 0.7843], ["O", 0.6331, 0.3253, 0.9666], ["Ba", 0.9754, 0.4623, 0.5858], ["Ba", 0.3657, 0.2135, 0.5841], ["O", 0.1831, 0.1116, 0.8639], ["Hf", 0.3027, 0.4873, 0.5803], ["N", 0.4182, 0.5693, 0.9223], ["Ba", 0.7162, 0.442, 0.6439], ["N", 0.7031, 0.7372, 0.8071], ["O", 0.8576, 0.6757, 0.968], ["O", 0.5801, 0.8813, 0.8474], ["N", 0.0632, 0.9787, 0.5581], ["N", 0.5479, 0.0592, 0.9185], ["Ba", 0.0526, 0.109, 0.9396], ["O", 0.4835, 0.8679, 0.6452], ["Ba", 0.3163, 0.6077, 0.6479], ["Hf", 0.7871, 0.6251, 0.8241], ["Hf", 0.3175, 0.0641, 0.882], ["O", 0.4886, 0.0077, 0.9688], ["N", 0.6455, 0.6137, 0.8567]]}, "structure_after_r2scan": {"lattice_angstrom": [[9.228, 5.328, 0.0], [-9.228, 5.328, 0.0], [0.0, 0.0, 52.134]], "sites_fractional": [["Si", 0.9952, 0.5237, 0.5249], ["Si", 0.1704, 0.8488, 0.5241], ["Si", 0.004, 0.9948, 0.5255], ["Si", 0.1625, 0.3318, 0.5286], ["Si", 0.3315, 0.665, 0.5261], ["Si", 0.3178, 0.1441, 0.5229], ["Si", 0.4929, 0.4953, 0.5288], ["Si", 0.6749, 0.8344, 0.529], ["Si", 0.4995, 0.0004, 0.5275], ["Si", 0.6655, 0.3334, 0.5249], ["Si", 0.8571, 0.6613, 0.5238], ["Si", 0.8348, 0.175, 0.526], ["C", 0.1718, 0.6761, 0.5138], ["C", 0.3421, 0.9976, 0.5109], ["C", 0.1629, 0.1666, 0.5136], ["C", 0.3308, 0.4981, 0.5144], ["C", 0.5044, 0.8327, 0.5161], ["C", 0.4923, 0.3264, 0.5157], ["C", 0.6738, 0.6637, 0.5172], ["C", 0.8372, 0.004, 0.5158], ["C", 0.6658, 0.166, 0.5139], ["C", 0.8247, 0.4908, 0.5099], ["C", 0.0018, 0.8345, 0.511], ["C", 0.0013, 0.3438, 0.5157], ["Si", 0.168, 0.6686, 0.4774], ["Si", 0.3353, 0.9992, 0.4762], ["Si", 0.1661, 0.1674, 0.4774], ["Si", 0.3326, 0.4991, 0.4781], ["Si", 0.5012, 0.8335, 0.4786], ["Si", 0.4979, 0.3317, 0.478], ["Si", 0.6682, 0.6659, 0.4788], ["Si", 0.8341, 0.0005, 0.4782], ["Si", 0.6661, 0.1661, 0.4776], ["Si", 0.8315, 0.4977, 0.4756], ["Si", 0.0002, 0.8335, 0.4762], ["Si", 0.0007, 0.3365, 0.4783], ["C", 0.1667, 0.5, 0.4654], ["C", 0.3333, 0.8333, 0.4654], ["C", 0.1667, 1.0, 0.4654], ["C", 0.3333, 0.3333, 0.4654], ["C", 0.5, 0.6667, 0.4654], ["C", 0.5, 0.1667, 0.4654], ["C", 0.6667, 0.5, 0.4654], ["C", 0.8333, 0.8333, 0.4654], ["C", 0.6667, 1.0, 0.4654], ["C", 0.8333, 0.3333, 0.4654], ["C", 0.0, 0.6667, 0.4654], ["C", 0.0, 0.1667, 0.4654], ["Si", 0.1667, 0.5, 0.4291], ["Si", 0.3333, 0.8333, 0.4291], ["Si", 0.1667, 1.0, 0.4291], ["Si", 0.3333, 0.3333, 0.4291], ["Si", 0.5, 0.6667, 0.4291], ["Si", 0.5, 0.1667, 0.4291], ["Si", 0.6667, 0.5, 0.4291], ["Si", 0.8333, 0.8333, 0.4291], ["Si", 0.6667, 1.0, 0.4291], ["Si", 0.8333, 0.3333, 0.4291], ["Si", 0.0, 0.6667, 0.4291], ["Si", 0.0, 0.1667, 0.4291], ["C", 0.1667, 0.6667, 0.417], ["C", 0.3333, 0.0, 0.417], ["C", 0.1667, 0.1667, 0.417], ["C", 0.3333, 0.5, 0.417], ["C", 0.5, 0.8333, 0.417], ["C", 0.5, 0.3333, 0.417], ["C", 0.6667, 0.6667, 0.417], ["C", 0.8333, 0.0, 0.417], ["C", 0.6667, 0.1667, 0.417], ["C", 0.8333, 0.5, 0.417], ["C", 0.0, 0.8333, 0.417], ["C", 0.0, 0.3333, 0.417], ["Si", 0.1667, 0.6667, 0.3808], ["Si", 0.3333, 0.0, 0.3808], ["Si", 0.1667, 0.1667, 0.3808], ["Si", 0.3333, 0.5, 0.3808], ["Si", 0.5, 0.8333, 0.3808], ["Si", 0.5, 0.3333, 0.3808], ["Si", 0.6667, 0.6667, 0.3808], ["Si", 0.8333, 0.0, 0.3808], ["Si", 0.6667, 0.1667, 0.3808], ["Si", 0.8333, 0.5, 0.3808], ["Si", 0.0, 0.8333, 0.3808], ["Si", 0.0, 0.3333, 0.3808], ["C", 1.0, 0.5, 0.3688], ["C", 0.1667, 0.8333, 0.3688], ["C", 0.0, 0.0, 0.3688], ["C", 0.1667, 0.3333, 0.3688], ["C", 0.3333, 0.6667, 0.3688], ["C", 0.3333, 0.1667, 0.3688], ["C", 0.5, 0.5, 0.3688], ["C", 0.6667, 0.8333, 0.3688], ["C", 0.5, 1.0, 0.3688], ["C", 0.6667, 0.3333, 0.3688], ["C", 0.8333, 0.6667, 0.3688], ["C", 0.8333, 0.1667, 0.3688], ["Si", 1.0, 0.5, 0.3325], ["Si", 0.1667, 0.8333, 0.3325], ["Si", 0.0, 0.0, 0.3325], ["Si", 0.1667, 0.3333, 0.3325], ["Si", 0.3333, 0.6667, 0.3325], ["Si", 0.3333, 0.1667, 0.3325], ["Si", 0.5, 0.5, 0.3325], ["Si", 0.6667, 0.8333, 0.3325], ["Si", 0.5, 1.0, 0.3325], ["Si", 0.6667, 0.3333, 0.3325], ["Si", 0.8333, 0.6667, 0.3325], ["Si", 0.8333, 0.1667, 0.3325], ["C", 0.1667, 0.6667, 0.3204], ["C", 0.3333, 0.0, 0.3204], ["C", 0.1667, 0.1667, 0.3204], ["C", 0.3333, 0.5, 0.3204], ["C", 0.5, 0.8333, 0.3204], ["C", 0.5, 0.3333, 0.3204], ["C", 0.6667, 0.6667, 0.3204], ["C", 0.8333, 0.0, 0.3204], ["C", 0.6667, 0.1667, 0.3204], ["C", 0.8333, 0.5, 0.3204], ["C", 0.0, 0.8333, 0.3204], ["C", 0.0, 0.3333, 0.3204], ["H", 0.1667, 0.6667, 0.2998], ["H", 0.3333, 0.0, 0.2998], ["H", 0.1667, 0.1667, 0.2998], ["H", 0.3333, 0.5, 0.2998], ["H", 0.5, 0.8333, 0.2998], ["H", 0.5, 0.3333, 0.2998], ["H", 0.6667, 0.6667, 0.2998], ["H", 0.8333, 0.0, 0.2998], ["H", 0.6667, 0.1667, 0.2998], ["H", 0.8333, 0.5, 0.2998], ["H", 0.0, 0.8333, 0.2998], ["H", 0.0, 0.3333, 0.2998], ["Si", 0.0098, 0.505, 0.9989], ["Si", 0.1647, 0.8537, 0.0031], ["Si", 0.0159, 0.9979, 0.0029], ["Si", 0.1691, 0.3342, 0.9975], ["Si", 0.3361, 0.677, 0.9992], ["Si", 0.3075, 0.144, 0.0011], ["Si", 0.4955, 0.4991, 0.0059], ["Si", 0.6677, 0.8381, 0.9978], ["Si", 0.501, 0.0034, 0.9997], ["Si", 0.6586, 0.3293, 0.9979], ["Si", 0.8371, 0.6664, 0.9989], ["Si", 0.8371, 0.1719, 0.9961], ["C", 0.1689, 0.678, 0.0114], ["C", 0.34, 0.0025, 0.0143], ["C", 0.1653, 0.1734, 0.0141], ["C", 0.3316, 0.5052, 0.0115], ["C", 0.5026, 0.8377, 0.0118], ["C", 0.4894, 0.3263, 0.0103], ["C", 0.667, 0.6663, 0.0106], ["C", 0.8402, 0.0025, 0.0098], ["C", 0.6683, 0.1693, 0.0108], ["C", 0.8321, 0.4965, 0.0099], ["C", 0.9912, 0.8258, 0.015], ["C", 0.0032, 0.3357, 0.0108], ["Si", 0.1672, 0.6698, 0.0479], ["Si", 0.3351, 0.0002, 0.0494], ["Si", 0.166, 0.1685, 0.0492], ["Si", 0.3322, 0.501, 0.0484], ["Si", 0.5005, 0.8346, 0.0478], ["Si", 0.4975, 0.3307, 0.0483], ["Si", 0.6672, 0.6673, 0.0482], ["Si", 0.8353, 0.0014, 0.0471], ["Si", 0.668, 0.1675, 0.0473], ["Si", 0.8334, 0.4984, 0.0471], ["Si", 0.9979, 0.8311, 0.0498], ["Si", 0.9999, 0.3327, 0.0471], ["C", 0.1667, 0.5, 0.0603], ["C", 0.3333, 0.8333, 0.0603], ["C", 0.1667, 1.0, 0.0603], ["C", 0.3333, 0.3333, 0.0603], ["C", 0.5, 0.6667, 0.0603], ["C", 0.5, 0.1667, 0.0603], ["C", 0.6667, 0.5, 0.0603], ["C", 0.8333, 0.8333, 0.0603], ["C", 0.6667, 1.0, 0.0603], ["C", 0.8333, 0.3333, 0.0603], ["C", 0.0, 0.6667, 0.0603], ["C", 0.0, 0.1667, 0.0603], ["Si", 0.1667, 0.5, 0.0966], ["Si", 0.3333, 0.8333, 0.0966], ["Si", 0.1667, 1.0, 0.0966], ["Si", 0.3333, 0.3333, 0.0966], ["Si", 0.5, 0.6667, 0.0966], ["Si", 0.5, 0.1667, 0.0966], ["Si", 0.6667, 0.5, 0.0966], ["Si", 0.8333, 0.8333, 0.0966], ["Si", 0.6667, 1.0, 0.0966], ["Si", 0.8333, 0.3333, 0.0966], ["Si", 0.0, 0.6667, 0.0966], ["Si", 0.0, 0.1667, 0.0966], ["C", 0.1667, 0.6667, 0.1087], ["C", 0.3333, 0.0, 0.1087], ["C", 0.1667, 0.1667, 0.1087], ["C", 0.3333, 0.5, 0.1087], ["C", 0.5, 0.8333, 0.1087], ["C", 0.5, 0.3333, 0.1087], ["C", 0.6667, 0.6667, 0.1087], ["C", 0.8333, 0.0, 0.1087], ["C", 0.6667, 0.1667, 0.1087], ["C", 0.8333, 0.5, 0.1087], ["C", 0.0, 0.8333, 0.1087], ["C", 0.0, 0.3333, 0.1087], ["Si", 0.1667, 0.6667, 0.1449], ["Si", 0.3333, 0.0, 0.1449], ["Si", 0.1667, 0.1667, 0.1449], ["Si", 0.3333, 0.5, 0.1449], ["Si", 0.5, 0.8333, 0.1449], ["Si", 0.5, 0.3333, 0.1449], ["Si", 0.6667, 0.6667, 0.1449], ["Si", 0.8333, 0.0, 0.1449], ["Si", 0.6667, 0.1667, 0.1449], ["Si", 0.8333, 0.5, 0.1449], ["Si", 0.0, 0.8333, 0.1449], ["Si", 0.0, 0.3333, 0.1449], ["C", 1.0, 0.5, 0.1569], ["C", 0.1667, 0.8333, 0.1569], ["C", 0.0, 0.0, 0.1569], ["C", 0.1667, 0.3333, 0.1569], ["C", 0.3333, 0.6667, 0.1569], ["C", 0.3333, 0.1667, 0.1569], ["C", 0.5, 0.5, 0.1569], ["C", 0.6667, 0.8333, 0.1569], ["C", 0.5, 1.0, 0.1569], ["C", 0.6667, 0.3333, 0.1569], ["C", 0.8333, 0.6667, 0.1569], ["C", 0.8333, 0.1667, 0.1569], ["Si", 1.0, 0.5, 0.1932], ["Si", 0.1667, 0.8333, 0.1932], ["Si", 0.0, 0.0, 0.1932], ["Si", 0.1667, 0.3333, 0.1932], ["Si", 0.3333, 0.6667, 0.1932], ["Si", 0.3333, 0.1667, 0.1932], ["Si", 0.5, 0.5, 0.1932], ["Si", 0.6667, 0.8333, 0.1932], ["Si", 0.5, 1.0, 0.1932], ["Si", 0.6667, 0.3333, 0.1932], ["Si", 0.8333, 0.6667, 0.1932], ["Si", 0.8333, 0.1667, 0.1932], ["C", 0.1667, 0.6667, 0.2053], ["C", 0.3333, 0.0, 0.2053], ["C", 0.1667, 0.1667, 0.2053], ["C", 0.3333, 0.5, 0.2053], ["C", 0.5, 0.8333, 0.2053], ["C", 0.5, 0.3333, 0.2053], ["C", 0.6667, 0.6667, 0.2053], ["C", 0.8333, 0.0, 0.2053], ["C", 0.6667, 0.1667, 0.2053], ["C", 0.8333, 0.5, 0.2053], ["C", 0.0, 0.8333, 0.2053], ["C", 0.0, 0.3333, 0.2053], ["H", 0.1667, 0.6667, 0.2258], ["H", 0.3333, 0.0, 0.2258], ["H", 0.1667, 0.1667, 0.2258], ["H", 0.3333, 0.5, 0.2258], ["H", 0.5, 0.8333, 0.2258], ["H", 0.5, 0.3333, 0.2258], ["H", 0.6667, 0.6667, 0.2258], ["H", 0.8333, 0.0, 0.2258], ["H", 0.6667, 0.1667, 0.2258], ["H", 0.8333, 0.5, 0.2258], ["H", 0.0, 0.8333, 0.2258], ["H", 0.0, 0.3333, 0.2258], ["Ba", 0.0824, 0.1817, 0.7483], ["N", 0.4756, 0.4898, 0.5615], ["O", 0.5779, 0.066, 0.7866], ["Ba", 0.3859, 0.9355, 0.8242], ["O", 0.7402, 0.439, 0.7951], ["Hf", 0.3549, 0.5507, 0.7182], ["Ba", 0.3501, 0.3681, 0.8893], ["Ba", 0.498, 0.8226, 0.5914], ["O", 0.8671, 0.6703, 0.8987], ["Ba", 0.3847, 0.0554, 0.7571], ["O", 0.5305, 0.1011, 0.8583], ["O", 0.5704, 0.3125, 0.731], ["O", 0.2919, 0.6982, 0.7022], ["O", 0.2704, 0.8382, 0.8835], ["O", 0.5403, 0.6686, 0.7348], ["O", 0.7637, 0.9675, 0.9139], ["O", 0.3643, 0.4261, 0.6148], ["O", 0.388, 0.4619, 0.6864], ["O", 0.6158, 0.2695, 0.6082], ["O", 0.2205, 0.5874, 0.6057], ["Ba", 0.8133, 0.3723, 0.7534], ["Hf", 0.7217, 0.5023, 0.8802], ["O", 0.6803, 0.348, 0.5566], ["O", 0.3328, 0.6795, 0.968], ["O", 0.6981, 0.8446, 0.5604], ["Ba", 0.1619, 0.2407, 0.8267], ["Ba", 0.2931, 0.9681, 0.6656], ["Ba", 0.1065, 0.5721, 0.8711], ["O", 0.8701, 0.9185, 0.7514], ["Ba", 0.7616, 0.1812, 0.8861], ["Hf", 0.1469, 0.6718, 0.7302], ["Ba", 0.8598, 0.4762, 0.9392], ["N", 0.6019, 0.3515, 0.9066], ["Hf", 0.4213, 0.2894, 0.7061], ["Ba", 0.5038, 0.802, 0.8894], ["N", 0.1936, 0.3316, 0.9653], ["Ba", 0.0047, 0.836, 0.7825], ["N", 0.2029, 0.7459, 0.7667], ["Ba", 0.2381, 0.8389, 0.9398], ["O", 0.0487, 0.5228, 0.9686], ["O", 0.7193, 0.0726, 0.6049], ["Ba", 0.776, 0.2321, 0.8205], ["O", 0.3153, 0.6535, 0.5575], ["Ba", 0.5098, 0.4452, 0.7726], ["N", 0.2988, 0.1086, 0.9188], ["Ba", 0.9427, 0.9107, 0.8673], ["Ba", 0.7962, 0.7543, 0.7164], ["O", 0.8308, 0.191, 0.5577], ["N", 0.8279, 0.1701, 0.9635], ["O", 0.3343, 0.3673, 0.7337], ["N", 0.1605, 0.4966, 0.7413], ["Ba", 0.9416, 0.0736, 0.5853], ["Ba", 0.2282, 0.2483, 0.6484], ["Hf", 0.1895, 0.5536, 0.7794], ["Ba", 0.6268, 0.8519, 0.775], ["O", 0.4672, 0.244, 0.6706], ["O", 0.8918, 0.6116, 0.6145], ["Ba", 0.7342, 0.6252, 0.578], ["Ba", 0.1362, 0.8267, 0.594], ["O", 0.2087, 0.0444, 0.6248], ["O", 0.3036, 0.5007, 0.8487], ["N", 0.6605, 0.8435, 0.9659], ["Hf", 0.4988, 0.1945, 0.9342], ["O", 0.2685, 0.0919, 0.7118], ["O", 0.3716, 0.5858, 0.7949], ["N", 0.4893, 0.0156, 0.5609], ["Hf", 0.4963, 0.6292, 0.8303], ["O", 0.9572, 0.7487, 0.8284], ["N", 0.1493, 0.3185, 0.562], ["O", 0.8233, 0.4463, 0.8546], ["N", 0.9594, 0.6281, 0.5501], ["Hf", 0.6587, 0.1739, 0.5783], ["O", 0.9311, 0.1426, 0.8495], ["Hf", 0.2233, 0.5057, 0.9438], ["N", 0.163, 0.9943, 0.9797], ["Hf", 0.6665, 0.0047, 0.9457], ["O", 0.0196, 0.3761, 0.7917], ["Ba", 0.6577, 0.6604, 0.9368], ["O", 0.943, 0.6243, 0.7282], ["N", 0.1955, 0.9848, 0.5498], ["Ba", 0.6835, 0.0774, 0.6497], ["O", 0.0751, 0.4806, 0.9158], ["O", 0.212, 0.1155, 0.7819], ["O", 0.6249, 0.3242, 0.9668], ["Ba", 0.966, 0.459, 0.5884], ["Ba", 0.3689, 0.211, 0.5834], ["O", 0.2328, 0.0866, 0.8606], ["Hf", 0.3049, 0.4853, 0.5804], ["N", 0.3877, 0.5712, 0.9186], ["Ba", 0.6657, 0.4522, 0.6405], ["N", 0.6623, 0.663, 0.8034], ["O", 0.8587, 0.683, 0.9682], ["O", 0.5371, 0.8226, 0.8384], ["N", 0.0624, 0.9758, 0.5575], ["N", 0.5318, 0.0459, 0.9162], ["Ba", 0.0409, 0.09, 0.9414], ["O", 0.4459, 0.8783, 0.6433], ["Ba", 0.3133, 0.6164, 0.6504], ["Hf", 0.7639, 0.5794, 0.8236], ["Hf", 0.3647, 0.0502, 0.8839], ["O", 0.4861, 0.0076, 0.9681], ["N", 0.6164, 0.5628, 0.8546]]}, "definitions": "The barrier for holes is the channel's valence edge less the insulator's, and that for electrons is the insulator's conduction edge less the channel's. By our own rule, the glass's valence edge passes over one filled level for every 20 anions, which in oxides usually puts it 0.2 to 0.7 eV under the highest, and with nitrogen can put it further. Its conduction edge passes over up to as many empty levels that are spread over fewer than ten atoms.", "run_times": ["r²SCAN and HSE06 on the channel's crystal (8 atoms): 8 s on 16 vCPUs (Intel Xeon).", "melt, quench and vibrations of the glass with PET-MAD, 6 runs (92 atoms): 1,014 to 1,491 s each on 4 vCPUs (AMD EPYC, Intel Xeon).", "r²SCAN relaxation of the glass in the DFT code, 6 runs (92 atoms): 369 to 1,462 s each on 16 vCPUs (Intel Xeon).", "levels of the glass in the DFT code, once with HSE06 and twice with dielectric-dependent PBE0, 6 runs (92 atoms): 585 to 934 s each on 16 vCPUs (Intel Xeon).", "melt and quench of the insulator on the channel with PET-MAD, 10 runs (270 atoms): 1,152 to 1,790 s each on 16 vCPUs (AMD EPYC, Intel Xeon).", "r²SCAN relaxation of the stack in the DFT code, 10 runs (366 atoms): 453 to 1,149 s each on 16 vCPUs (Intel Xeon)."]}